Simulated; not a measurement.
{"formula": "MgSiP2", "space_group": "Pna2_1", "property": "point defect", "of": {"defect": "interstitial P"}, "method": {"name": "r²SCAN supercell at one k-point, searched from several starting structures in PBEsol, corrected for its size, and set against HSE06's band edges", "program": "VASP 6.6.1, with our DFT code for the band edges and the permittivity, and pydefect 0.10.1 for the correction"}, "notes": ["Charges from +3 to −3 were calculated, in a supercell of 64 atoms whose images lie 12.2 Å apart. There, at one mean-value k-point, away from Γ, VASP relaxed 23 defect structures with PBEsol, and then, with r²SCAN, the best at each charge that the defect held. A relaxation stops, often at its first step in the second functional, once it is predicted to gain under 4 meV more in the first or 8 meV in the second, and that gain is counted. One that runs out of steps may have up to 50 meV left. The size correction (after Kumagai and Oba) uses a static permittivity of 9.7 to 10.4 by axis.", "The remaining notes are on the crystal's structure and ground state.", "The gap in r²SCAN is typically 20 to 30% too narrow, by our tests."], "caution": "Some of these results are doubtful; see the notes after them.", "structure": {"cell": {"a": 6.574, "b": 8.04, "c": 6.349}, "sites": [["Mg", "4a", 0.0881, 0.1205, 0], ["Si", "4a", 0.0694, 0.626, 0.0038], ["P", "4a", 0.0524, 0.6072, 0.3593], ["P", "4a", 0.1029, 0.1458, 0.3997]], "relaxed_in": "r²SCAN", "starting_structure": "a calculated one from the Alexandria database"}, "values": {"host_band_gap_eV": 2.54, "stable_charges": [3, 2, 1, 0, -1], "further_charges_may_be_stable": true, "transition_levels": [{"charges": "+3/+2", "above_valence_band_eV": 0.41, "below_conduction_band_eV": 2.14}, {"charges": "+2/+1", "above_valence_band_eV": 0.49, "below_conduction_band_eV": 2.05}, {"charges": "+1/0", "above_valence_band_eV": 1.02, "below_conduction_band_eV": 1.52}, {"charges": "0/-1", "above_valence_band_eV": 1.22, "below_conduction_band_eV": 1.33}], "formation_energy_with_fermi_level_at_valence_band_top_eV": {"+3": 0.48, "+2": 0.89, "+1": 1.38, "0": 2.4, "-1": 3.62}, "formation_energy_with_fermi_level_in_mid_gap_eV": 2.35, "growth_for_these_energies": {"favours_the_defect": "most", "chemical_potentials_from_elements_at_0_K_eV": {"P": -0.09}, "in_equilibrium_with": ["solid MgP₄ from the Materials Project", "solid SiP from the Materials Project"]}, "opposite_growth": {"chemical_potentials_from_elements_at_0_K_eV": {"P": -0.54}, "in_equilibrium_with": ["elemental Si", "solid Mg₃P₂ from the Materials Project"], "adds_to_formation_energy_eV": 0.46}, "unpaired_electrons": {"+3": 0, "+2": 1, "+1": 0, "0": 1, "-1": 0}, "capture_of_a_carrier": {"charge_before": 0, "captures": "electron", "zero_phonon_line_eV": 1.33, "relaxation_energy_eV": 0.25, "mean_phonon_energy_meV": 39, "huang_rhys_factor": 6.3, "classical_barrier_to_nonradiative_capture_eV": 1.18, "emission_peak_if_radiative_eV": 1.08, "emission_width_at_300_K_eV": 0.29}}, "ground_state": {"method": "r²SCAN", "program": "our DFT code", "energy_above_hull_meV_per_atom": 0, "magnetic_order": "none"}, "notes_on_the_results": {"notes": ["Aligned by the mean electrostatic potential, HSE06's valence-band top lies 0.31 eV below r²SCAN's, and its conduction-band bottom 0.10 eV above r²SCAN's, whose gap is 2.13 eV with the supercell's settings. Unless it is said below, a deep level stays put while those edges move, so its depth changes by that edge's shift.", "At a charge of −1, it has 1 P at 2.15 Å and 1 Si at 2.16 Å, and one P atom has moved 0.8 Å away from it. At a charge of 0, with one unpaired electron and 60% of the atoms' spin on two P, it has 1 P at 2.11 Å and 1 Si at 2.19 Å, and one P atom has moved 0.8 Å away from it. At a charge of +1, it has 2 P at 2.19 to 2.24 Å and 2 Mg at 2.49 to 2.60 Å, and one Mg atom has moved 1.3 Å away from it. At a charge of +2, with one unpaired electron and 65% of the atoms' spin on two P, it has 2 P at 2.19 to 2.25 Å, and one Mg atom has moved 1.8 Å away from it. At a charge of +3, it has 3 P at 2.25 to 2.32 Å, and one Mg atom has moved 2.0 Å away from it.", "From its element at 0 K, whatever else that would form, it costs 0.09 eV less.", "At a charge of 0 the defect can capture an electron from the conduction-band bottom, which frees 1.33 eV. The atoms then move, by 1.9 amu^½ Å in mass-weighted distance, and give 0.25 eV to phonons, so the emission peaks at 1.08 eV. Of that relaxation, 0.06 eV is the correction for the cell's size, mostly for the ions' polarisation beyond it. The motion and its forces are only those within the cell. By the forces that set off that motion, the phonons' mean energy is 39 meV, and so the Huang–Rhys factor is 6.3. That makes the band 0.23 eV wide at half its height in the cold, and 0.29 eV at 300 K. The two states' parabolas cross 1.2 eV up, which is the classical barrier to capture without light. Any error in HSE06's gap passes into these energies. Stiff modes rule the phonons' mean energy, so the Huang–Rhys factor is a lower bound. In our tests in GaN, this method's emission peaks were 0.15 to 0.9 eV too low.", "The search stops at a charge of +3, though the defect has more electrons to lose. So a level may be missing, and the formation energy too high where the Fermi level is low.", "With the Fermi level at the valence-band top, the formation energy is 7.72 eV at a charge of −2 and 10.37 eV at −3. By these runs those charges are never stable, and in a larger cell the defect may not keep them.", "The size correction reaches 1.8 eV, so the energy at a charge of +3 is less sure. The charges +2 and 0 are stable by 0.10 eV at most, which is within this method's error, so they may not all be stable. Each charge's spin was chosen at a k-point that splits degenerate levels, and in PBEsol unless another came close there, so a higher one may be the true one. Only its likeliest places were calculated, so a lower one may have been missed. At a charge of +3 it has pushed one Mg so far that it may have taken that atom's site, and left that atom as the interstitial. The two may then cost less apart. Only the nearest neighbours are listed, so longer bonds may be left out. HSE06 often makes so wide a gap too narrow, by a few tenths of an eV or, in the widest, by over 2 eV, so levels may lie further from one edge or both than is given, and one just inside the true gap may be missed. The edges' error also passes into the formation energies of charged states, and of those with a shallow or localised carrier.", "Another form of this crystal is 2 meV per atom lower, so this one may be unstable to a distortion that this supercell can't hold."], "on_the_method": {"known_error": "This sort of defect wasn't checked systematically, but donors' levels deeper than 0.1 eV were 0.4 eV from measured ones on average, and anion vacancies' 0.6 eV; formation energies were 0.5 eV off for Schottky and Frenkel pairs, nearly all in halides, and a like calculation of neutral oxygen vacancies was 0.8 eV off."}}, "run_times": {"this_property": ["Our DFT code, r²SCAN single point (16 atoms, 36 k-points): 12 s on 4 vCPUs (AMD EPYC).", "Our DFT code, HSE06 single point with band energies (16 atoms, 36 k-points, bands at 6 k-points): 2.0 min on 16 vCPUs (AMD EPYC).", "Our DFT code, r²SCAN single point with band energies (16 atoms, 64 k-points, bands at 4 k-points): 15 s on 4 vCPUs (AMD EPYC).", "Our DFT code, r²SCAN DFPT Γ-point phonons, permittivity and Born charges with their ground state (16 atoms, 48 k-points, 180-point k-mesh for the density and further k-points of its own for the field's response): 90 s on 16 vCPUs (AMD EPYC).", "pydefect, finite-size charge corrections, 33 runs: 2 to 3 s each on 4 vCPUs, summing to 68 s.", "Its runs, timed or not, include those on the perfect crystal, and any on an element, but not those behind its hull of competing phases."]}}